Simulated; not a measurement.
{"formula": "GeSi", "space_group": "P2_1", "property": "elastic stiffness", "method": {"name": "r²SCAN, from the stresses under strains of about 1% with the atoms relaxed, at 0 K", "program": "dft", "known_error": "In our tests of r²SCAN on semiconductors and insulators without moments, the bulk modulus was typically 6% from the measured one (167 crystals), and the shear modulus 4%, mostly too high (57)."}, "notes": ["The constants are the independent ones, in Voigt's notation, with x along a and y in the plane of a and b.", "The first three moduli are a polycrystal's, as Hill's means of Reuss's and Voigt's bounds, and they give the sound speeds and the Debye temperature. The hydrostatic bulk modulus is a single crystal's, in the limit of zero pressure. The minimum conductivity is Cahill's estimate of what vibrations alone would carry in the same solid fully disordered, at high temperature, and isn't the crystal's.", "An elastically stable crystal can still have unstable vibrations."], "values": {"bulk_modulus_GPa": 84.3, "shear_modulus_GPa": 63.0, "young_modulus_GPa": 151, "poisson_ratio": 0.2, "elastically_stable": true, "elastic_constants_GPa": {"C11": 148, "C12": 52.5, "C13": 52.6, "C22": 148, "C23": 52.5, "C33": 148, "C44": 75.8, "C55": 75.8, "C66": 75.8, "C15": -0.2, "C25": -0.1, "C35": -0.2, "C46": 0.1}, "density_g_per_cm3": 3.91, "hydrostatic_bulk_modulus_GPa": 84.3, "bulk_modulus_bounds_GPa": [84.3, 84.3], "shear_modulus_bounds_GPa": [61.3, 64.6], "universal_anisotropy_index": 0.26, "bulk_over_shear_modulus": 1.34, "young_moduli_along_x_y_z_GPa": [121, 121, 120], "linear_compressibilities_along_x_y_z_per_TPa": [3.95, 3.95, 3.95], "longitudinal_sound_speed_km_per_s": 6.56, "transverse_sound_speed_km_per_s": 4.01, "mean_sound_speed_km_per_s": 4.43, "debye_temperature_K": 475, "minimum_lattice_thermal_conductivity_W_per_m_K": 1.1}, "structure": {"cell": {"a": 11.099, "b": 5.55, "c": 11.099, "beta": 90}, "sites": [["Ge", "2a", 0.0009, 0, 0.3764], ["Ge", "2a", 0.123, 0.2595, 0.9978], ["Ge", "2a", 0.1269, 0.7593, 0.7498], ["Ge", "2a", 0.247, 0.0003, 0.1262], ["Ge", "2a", 0.249, 0.5078, 0.3783], ["Ge", "2a", 0.3731, 0.7491, 0.9979], ["Ge", "2a", 0.3768, 0.2493, 0.2538], ["Ge", "2a", 0.4971, 0.0082, 0.8716], ["Si", "2a", 0.0008, 0.5077, 0.1264], ["Si", "2a", 0.1231, 0.7494, 0.2501], ["Si", "2a", 0.1268, 0.2496, 0.5016], ["Si", "2a", 0.2507, 0.5009, 0.8715], ["Si", "2a", 0.2526, 0.008, 0.6234], ["Si", "2a", 0.373, 0.2592, 0.7459], ["Si", "2a", 0.3769, 0.759, 0.5017], ["Si", "2a", 0.4972, 0.5012, 0.6216]], "relaxed_in": "r²SCAN", "starting_structure": "a calculated one from the Alexandria database"}, "ground_state": {"method": "r²SCAN", "program": "dft", "energy_above_hull_meV_per_atom": 8, "magnetic_order": "none"}, "notes_on_the_results": {"notes": ["The remaining notes are on the crystal's structure and ground state.", "At its size, the gap in r²SCAN is typically 20 to 40% too narrow, by our tests, and can be under half the real one."]}, "run_times": {"this_property": ["r²SCAN relaxation in a fixed cell for the elastic constants, 8 runs (32 atoms, 72 k-points): from 50 s (3 steps) to 1.9 min (4 steps) on 16 vCPUs (AMD EPYC), summing to 12 min."]}}